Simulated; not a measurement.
{"formula": "Sr2CrAmO6", "space_group": "P2_1/c", "property": "orbital make-up of the electronic states", "method": {"name": "r²SCAN+U (U = 1 eV on Cr), with Löwdin's projections of the states", "program": "our DFT code", "known_error": "In our tests on eleven compounds of Cr to Ni, VASP's U, which acts on other orbitals than our DFT code's, gave the d states 1 to 9 points more of the valence edge, in one made the lowest empty state another band's, and moved the d states' centre up by up to 0.4 eV and the anion's p down by up to 0.6 in the five where those were compared, while another choice of orbitals often changes a share by 10 to 60% of itself."}, "notes": ["Our DFT code projects the states on free atoms' orbitals, made orthogonal by Löwdin's method, and our own script averages over energy, so counts and shares are approximate.", "A shell's centre is the mean energy of the middle 80% of its filled states, over all its element's atoms, and its marks are the means around their 10% and 90% points. Its count includes its share of the bonds, so a formally empty shell has one too.", "What a shell has below the lowest energy that is counted, as in the 2s bands of N, O and F, is left out, so its count can be short.", "Energies are from the valence-band top, and states are counted down to −12 eV. A shell may have gaps between its marks, so its centre is a mean and needn't be a level. Weight in a distant band can pull a mark far out, and the centre too.", "The U lowers the filled states of the shell that it acts on and raises the empty ones, so these figures depend on its size.", "In reality the 5f states of Am are much changed by spin–orbit coupling and by correlation, which are left out, so their figures are only a rough guide.", "The shares of the highest filled and the lowest empty state are means over any states that are degenerate with them. Those within 0.3 eV can differ, since a flatter band nearby can outweigh that state.", "The rest of the states lies in shells that aren't named, such as most elements' outer s, or in no orbital, as between the atoms. Most metals' empty p shells aren't projected on, so their neighbours' counts and shares take in part of that weight.", "The empty d shell of Sr is projected on for the shares, and not for the counts.", "The d shells of Sr and Am are wide enough to take in part of the neighbours' states, so their weight in the filled states can be too high.", "The remaining notes are on the crystal's structure and ground state.", "Nearly all the compounds of Am from which the hull is built are copies of like elements' compounds, so a missing competing phase is likelier than usual.", "A partly filled 5f shell has several states in r²SCAN, and a calculation can end in one that is up to 0.1 eV per atom above the lowest, with another gap and another ranking of the magnetic orders. In our tests against measurement, r²SCAN bound trivalent americium too weakly, by about 0.8 eV for each Am atom, and tetravalent by 0.4. So it can make americium divalent where it really isn't.", "The ground state's moments on americium are the spins alone, without the orbital moments that spin–orbit coupling brings. In trivalent americium, the usual kind, the orbital moment cancels the spin, so americium may really have no moment.", "r²SCAN puts the filled 5f levels of americium too high and the empty ones too low, so the real gap may be much wider than r²SCAN's, as it was by 1.5 to 2 eV in our tests of three dioxides.", "r²SCAN+U can choose the wrong magnetic order, or give one to a crystal that really has none."], "structure": {"cell": {"a": 5.726, "b": 5.728, "c": 9.884, "beta": 125.16}, "sites": [["Sr", "4e", 0.2425, 0.0288, 0.7486], ["Cr", "2a", 0, 0, 0], ["Am", "2d", 0.5, 0, 0.5], ["O", "4e", 0.1705, 0.2253, 0.4632], ["O", "4e", 0.2365, 0.7088, 0.463], ["O", "4e", 0.3108, 0.0135, 0.2408]], "relaxed_in": "r²SCAN+U (U = 1 eV on Cr)", "starting_structure": "a guess, made by putting other elements into another crystal's structure, with its cell estimated from like compounds, by learned potentials and a fit to DFT's volumes"}, "values": {"filled_shells": {"Cr 3d": {"electrons_per_atom": 4.0, "centre_eV": -2.48, "lower_mark_eV": -4.6, "upper_mark_eV": -0.2}, "Am 6d": {"electrons_per_atom": 1.6, "centre_eV": -3.76, "lower_mark_eV": -4.8, "upper_mark_eV": -2.3}, "Am 5f": {"electrons_per_atom": 5.8, "centre_eV": -1.71, "lower_mark_eV": -3.5, "upper_mark_eV": -0.5}, "O 2p": {"electrons_per_atom": 4.9, "centre_eV": -2.96, "lower_mark_eV": -4.6, "upper_mark_eV": -1.3}}, "shares_within_0.3_eV_of_the_valence_band_top_percent": {"Cr 3d": 39, "O 2p": 36, "Am 5f": 19, "Sr 4d": 3, "the rest": 3}, "shares_within_0.3_eV_of_the_conduction_band_bottom_percent": {"Am 5f": 55, "O 2p": 27, "Cr 3d": 11, "Sr 4d": 1, "the rest": 6}, "shares_of_the_highest_filled_state_percent": {"O 2p": 38, "Cr 3d": 33, "Am 5f": 23, "Sr 4d": 3, "the rest": 3}, "shares_of_the_lowest_empty_state_percent": {"Am 5f": 58, "O 2p": 24, "Cr 3d": 12, "Sr 4d": 1, "the rest": 6}, "other_spins_edge_below_the_valence_band_top_eV": 1.31, "other_spins_edge_above_the_conduction_band_bottom_eV": 1.78, "top_and_bottom_have_opposite_spins": false}, "ground_state": {"method": "r²SCAN+U", "program": "our DFT code", "energy_above_hull_meV_per_atom": 22, "magnetic_order": "ferromagnetic"}, "run_times": {"this_property": ["Our DFT code, r²SCAN+U single point with density of states, 2 runs (20 atoms, 100 k-points, 700-point k-mesh for the density of states, spin-polarised): 2.5 to 3.2 min each on 16 vCPUs (Intel Xeon).", "Of these, the runs added for the analysis of the shells (methods run: r²SCAN+U) used 39 vCPU-minutes.", "Of these, the runs added for the analysis of the band edges (methods run: r²SCAN+U) used 52 vCPU-minutes.", "A calculation may also rest on runs that weren't added for it."]}}